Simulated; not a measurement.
{"material": "amorphous Al₆₇La₃₃ oxynitride with 38% N", "nominal_atomic_percent": {"Al": 29.64, "La": 14.6, "N": 21.19, "O": 34.57}, "how_its_cells_were_made": "The learned potential PET-MAD-S 1.6 cooled 6 melts of about 100 atoms (starting temperature 3600 to 4300 K) at 78 to 95 K/ps, with its pressure corrected to DFT's, to 45% of their starting temperature, and then to 300 K in a few ps. VASP, in r²SCAN+rVV10 without spin, then relaxed each glass's atoms and volume at 0 K. Springs kept the hot anions from pairing. So fast a quench leaves more disorder than a real glass has, and the composition may really crystallise or unmix.", "cell": "Number 1 of 6. One cell's values scatter about the glass's.", "atoms_in_the_cell": {"Al": 31, "La": 15, "N": 22, "O": 36}, "structure": {"method": "A learned potential's quench, last relaxed in r²SCAN+rVV10 by our DFT code.", "cubic_cell_side_angstrom": 11.188, "positions_angstrom": {"Al": [[0.44, 3.57, 0.81], [2.08, 7.23, 4.76], [10.81, 3.47, 8.88], [7.17, 1.43, 4.11], [1.35, 10.95, 5.11], [3.01, 9.84, 3.14], [0.41, 8.87, 7.05], [5.63, 8.62, 1.93], [5.6, 5.71, 2.67], [7.18, 7.94, 4.35], [8.49, 2.82, 5.99], [6.28, 10.51, 10.11], [3.84, 3.78, 0.88], [3.2, 8.0, 7.38], [5.64, 4.34, 10.08], [8.89, 1.1, 9.65], [7.79, 3.93, 8.67], [4.09, 6.7, 9.92], [10.62, 5.05, 3.14], [2.31, 4.02, 3.35], [5.81, 2.42, 6.82], [4.63, 3.19, 4.14], [1.75, 0.79, 0.87], [10.81, 0.95, 7.21], [3.84, 1.08, 5.06], [5.74, 1.86, 9.87], [4.48, 9.16, 5.32], [7.15, 7.04, 9.59], [5.96, 8.63, 8.03], [4.99, 11.0, 7.86], [7.81, 4.9, 3.87]], "La": [[8.2, 10.44, 6.41], [5.36, 5.89, 6.44], [8.03, 3.29, 0.71], [3.31, 9.73, 10.59], [8.13, 10.53, 1.57], [1.88, 6.8, 1.57], [0.93, 3.75, 6.09], [10.59, 9.54, 10.22], [9.33, 6.48, 6.67], [10.6, 8.89, 3.68], [10.27, 1.74, 3.29], [4.93, 0.96, 1.65], [9.16, 6.82, 0.98], [2.45, 1.85, 9.35], [0.95, 6.38, 9.17]], "N": [[1.5, 0.05, 10.35], [5.97, 3.17, 8.55], [2.87, 10.74, 1.61], [6.52, 6.16, 4.38], [9.11, 2.9, 9.44], [4.37, 9.38, 7.32], [3.62, 7.49, 5.65], [4.34, 4.28, 2.68], [7.25, 1.51, 6.15], [0.19, 10.57, 6.41], [2.86, 2.65, 4.59], [10.08, 4.28, 1.55], [5.49, 2.98, 0.14], [0.69, 2.24, 7.9], [7.26, 5.23, 9.94], [5.47, 7.83, 9.65], [6.72, 10.26, 8.32], [5.31, 1.47, 3.96], [3.1, 10.59, 4.88], [10.92, 4.99, 7.76], [5.88, 9.99, 0.67], [4.66, 0.4, 9.6]], "O": [[6.27, 8.99, 5.46], [4.46, 1.18, 6.81], [7.5, 1.56, 2.2], [7.14, 7.25, 7.7], [10.97, 6.72, 2.7], [0.73, 3.82, 10.26], [0.45, 3.7, 3.75], [0.46, 11.11, 3.65], [2.74, 7.45, 10.73], [9.43, 5.35, 4.41], [1.96, 4.36, 1.53], [10.12, 2.08, 5.86], [8.09, 4.28, 6.94], [8.38, 8.02, 10.4], [7.29, 8.38, 2.63], [8.79, 8.26, 5.07], [8.03, 3.15, 4.25], [7.2, 0.93, 10.32], [8.47, 0.08, 4.03], [7.25, 5.07, 2.15], [10.33, 8.19, 8.05], [5.26, 3.73, 5.72], [1.74, 8.55, 8.16], [4.09, 5.05, 10.63], [4.93, 7.02, 1.72], [2.04, 5.63, 4.07], [1.94, 8.41, 3.37], [2.99, 2.18, 0.59], [9.97, 9.11, 1.48], [3.43, 6.41, 8.26], [4.67, 9.24, 3.33], [0.61, 7.71, 5.68], [0.44, 1.87, 1.37], [9.56, 0.25, 8.26], [9.51, 0.19, 11.02], [0.04, 7.17, 11.08]]}}, "density": {"method": "The volume that VASP's r²SCAN+rVV10 gave after the learned potential's quench.", "known_error": "It was 4% from the measured density (root mean square) in 45 oxide glasses and dense films.", "g_per_cm3": 4.51}, "thermal_conductivity": {"method": "Calculated by the harmonic theory of Allen and Feldman, in r²SCAN+rVV10 without spin, by our plane-wave PAW DFT code. That relaxed the cell's atoms again at its volume, to 0.003 eV/Å, and found its force constants by perturbation theory, at 500 eV and Γ. They were interpolated to 4×4×4 wavevectors, with the long-ranged forces of the Born charges. A mode's diffusivity sums its couplings to the others by the heat flux, and we gave that sum's delta function a Gaussian's standard deviation of 1.2 meV, which is four spacings of the lower half of the modes. The modes have Bose–Einstein statistics, and the structure is frozen at every temperature. Anharmonicity, the long free paths of sound waves, any electrons' heat and a film's interfaces are left out.", "known_error": "It usually reads low, and it failed its check on films. For about 55 bulk oxide glasses at room temperature, it gave a median 0.8 of the measured value, and 0.65 to 1.1 for eight in ten. About a quarter of those were measured as diffusivities, which we multiplied by our own heat capacities. For 19 oxide and nitride films the median was 0.8 too, but that range was 0.5 to 1.6, and it predicted the changes between one laboratory's films no better than assuming none. In–Zn and In–Ga–Zn oxides read 0.45 to 0.75, and no oxide of Hf or Zr could be checked. Other temperatures are nearly unchecked, and the cold values can be much lower still, as Si₃N₄'s was at 100 K.", "at_300_k_w_per_m_k": 0.837, "along_x_y_and_z_at_300_k_w_per_m_k": [0.802, 0.905, 0.804], "by_temperature_w_per_m_k": {"100 K": 0.356, "150 K": 0.531, "200 K": 0.666, "250 K": 0.765, "300 K": 0.837, "400 K": 0.929, "500 K": 0.981, "600 K": 1.01}}, "dielectric_response": {"method": "Perturbation theory in r²SCAN+rVV10 by our DFT code, on a shifted 2×2×2 mesh, with the ions' part from the harmonic modes at Γ. One soft mode can dominate that part in a cell.", "known_error": "These weren't themselves checked against measurements. In 356 oxide cells both constants were a median 2% above those of a method in VASP, whose static constant erred by about 25% against measured oxides. That one was 1.6 to 1.8 times too high for five of nine films with much La or Zr, and only 0.4 to 0.6 of the four highest measured constants, those of Nb₂O₅, SrTa₂O₆, LaLuO₃ and a bismuth borate.", "electronic_dielectric_constant": 4.11, "static_dielectric_constant": 15.2, "mean_born_charges_e": {"Al": 2.57, "La": 3.99, "N": -2.6, "O": -2.29}}, "run_times": ["r²SCAN+rVV10 relaxation, perturbation theory with a field and Allen–Feldman sums in our DFT code (104 atoms): 505 s on 16 vCPUs (AMD EPYC)."]}